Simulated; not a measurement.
{"formula": "Na3Ac2BiS6", "space_group": "C2/m", "property": "orbital make-up of the electronic states", "method": {"name": "r²SCAN+rVV10, with Löwdin's projections of the states", "program": "our DFT code", "known_error": "In our tests on 61 crystals, our DFT code and VASP agreed within 0.05 eV on a centre and 1 point on a share nine times in ten, but another choice of orbitals often changes a share by 10 to 60% of itself, and typically moves a centre by 0.1 eV, or by 0.3 for an early metal's d and 0.7 for a metal's p."}, "notes": ["Our DFT code projects the states on free atoms' orbitals, made orthogonal by Löwdin's method, and our own script averages over energy, so counts and shares are approximate.", "A shell's centre is the mean energy of the middle 80% of its filled states, over all its element's atoms, and its marks are the means around their 10% and 90% points. Its count includes its share of the bonds, so a formally empty shell has one too.", "Energies are from the valence-band top, and states are counted down to −12 eV, or −17 for Bi 6s, Bi 6p, Ac 6d and S 3p. A shell may have gaps between its marks, so its centre is a mean and needn't be a level. Weight in a distant band can pull a mark far out, and the centre too.", "The shares of the highest filled and the lowest empty state are means over any states that are degenerate with them. Those within 0.3 eV can differ, since a flatter band nearby can outweigh that state.", "The rest of the states lies in shells that aren't named, such as most elements' outer s, or in no orbital, as between the atoms. Most metals' empty p shells aren't projected on, so their neighbours' counts and shares take in part of that weight.", "The d shell of Ac is wide enough to take in part of the neighbours' states, so its weight in the filled states can be too high.", "The f shell of Ac is empty in the free atom, so its count is mixed in from other states, and its weight in the filled states depends much on the projection.", "r²SCAN puts the empty f levels of Ac too low, so their share of the lowest empty states can be too high.", "These states are calculated without spin–orbit coupling, which would split Bi 6p.", "The remaining notes are on the crystal's structure and ground state.", "Without spin–orbit coupling, the gap in r²SCAN+rVV10 of a compound of Pb, Bi or Po can be far wider than the real one, as it is in PbTe and Bi₂Te₃.", "With spin–orbit coupling a gap in r²SCAN+rVV10 is usually too narrow, so it needn't be nearer the real one than the gap without."], "structure": {"cell": {"a": 7.339, "b": 12.72, "c": 7.061, "beta": 110.12}, "sites": [["Na", "2a", 0, 0, 0], ["Na", "4g", 0, 0.3401, 0], ["Bi", "2d", 0, 0.5, 0.5], ["Ac", "4h", 0, 0.1673, 0.5], ["S", "4i", 0.2588, 0, 0.741], ["S", "8j", 0.2418, 0.3398, 0.7457]], "relaxed_in": "r²SCAN+rVV10", "starting_structure": "a calculated one from the Alexandria database"}, "values": {"filled_shells": {"Bi 6s": {"electrons_per_atom": 2.0, "centre_eV": -9.22, "lower_mark_eV": -12.1, "upper_mark_eV": -1.7}, "Bi 6p": {"electrons_per_atom": 2.1, "centre_eV": null, "lower_mark_eV": null, "upper_mark_eV": -2.2}, "Ac 6d": {"electrons_per_atom": 1.8, "centre_eV": null, "lower_mark_eV": null, "upper_mark_eV": -0.8}, "Ac 5f": {"electrons_per_atom": 0.5, "centre_eV": -2.38, "lower_mark_eV": -10.6, "upper_mark_eV": -0.4}, "S 3p": {"electrons_per_atom": 4.8, "centre_eV": -1.34, "lower_mark_eV": -2.9, "upper_mark_eV": -0.5}}, "shares_within_0.3_eV_of_the_valence_band_top_percent": {"S 3p": 76, "Bi 6s": 11, "Ac 6d": 7, "Ac 5f": 4, "the rest": 2}, "shares_within_0.3_eV_of_the_conduction_band_bottom_percent": {"Ac 6d": 45, "Bi 6p": 25, "S 3p": 12, "Ac 5f": 3, "the rest": 15}, "shares_of_the_highest_filled_state_percent": {"S 3p": 75, "Bi 6s": 13, "Ac 6d": 7, "Ac 5f": 3, "the rest": 2}, "shares_of_the_lowest_empty_state_percent": {"Ac 6d": 40, "Bi 6p": 30, "S 3p": 12, "Ac 5f": 3, "the rest": 16}}, "ground_state": {"method": "r²SCAN+rVV10", "program": "our DFT code", "energy_above_hull_meV_per_atom": 5, "magnetic_order": "none"}, "notes_on_the_results": {"notes": ["Part of Bi 6p lies far down, among the s bands, which pull its lower mark down to −10.5 eV, and can pull its centre too, which comes out at −3.59 eV, so neither is given as a value.", "Part of Ac 6d lies far down, among the s bands, which pull its lower mark down to −11.4 eV, and can pull its centre too, which comes out at −3.45 eV, so neither is given as a value."]}, "run_times": {"this_property": ["Our DFT code, r²SCAN+rVV10 single point with density of states (12 atoms, 4×4×4 k-mesh, 9×9×9 k-mesh for the density of states): 56 s on 16 vCPUs (Intel Xeon)."]}}